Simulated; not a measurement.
{"formula": "CaCoH3", "space_group": "Pm-3m", "property": "orbital make-up of the electronic states", "method": {"name": "r²SCAN, with Löwdin's projections of the states", "program": "our DFT code", "known_error": "In our tests on 61 crystals, our DFT code and VASP agreed within 0.05 eV on a centre and 1 point on a share nine times in ten, but another choice of orbitals often changes a share by 10 to 60% of itself, and typically moves a centre by 0.1 eV, or by 0.3 for an early metal's d and 0.7 for a metal's p."}, "notes": ["Our DFT code projects the states on free atoms' orbitals, made orthogonal by Löwdin's method, and our own script averages over energy, so counts and shares are approximate.", "A shell's centre is the mean energy of the middle 80% of its filled states, over all its element's atoms, and its marks are the means around their 10% and 90% points. Its count includes its share of the bonds, so a formally empty shell has one too.", "Energies are from the valence-band top, and states are counted down to −12 eV. A shell may have gaps between its marks, so its centre is a mean and needn't be a level. Weight in a distant band can pull a mark far out, and the centre too.", "The shares of the highest filled and the lowest empty state are means over any states that are degenerate with them. Those within 0.3 eV can differ, since a flatter band nearby can outweigh that state.", "The rest of the states lies in shells that aren't named, such as most elements' outer s, or in no orbital, as between the atoms. Most metals' empty p shells aren't projected on, so their neighbours' counts and shares take in part of that weight.", "The empty d shell of Ca is projected on for the shares, and not for the counts.", "The d shell of Ca is wide enough to take in part of the neighbours' states, so its weight in the filled states can be too high.", "The remaining notes are on the crystal's structure and ground state.", "r²SCAN can choose the wrong magnetic order, or give one to a crystal that really has none.", "r²SCAN puts the magnetic metals Cr, Fe and Co too low in energy beside many of their compounds, so this crystal's energy above the hull may be too high."], "caution": "The crystal's structure or ground state is in some doubt; see the notes after the results.", "structure": {"cell": {"a": 3.523}, "sites": [["Ca", "1a", 0, 0, 0], ["Co", "1b", 0.5, 0.5, 0.5], ["H", "3c", 0, 0.5, 0.5]], "relaxed_in": "r²SCAN", "starting_structure": "a calculated one from the Open Quantum Materials Database"}, "values": {"filled_shells": {"Co 3d": {"electrons_per_atom": 8.0, "centre_eV": -0.88, "lower_mark_eV": -3.5, "upper_mark_eV": -0.2}, "H 1s": {"electrons_per_atom": 1.5, "centre_eV": -4.83, "lower_mark_eV": -7.0, "upper_mark_eV": -2.2}}, "shares_within_0.3_eV_of_the_valence_band_top_percent": {"Co 3d": 80, "H 1s": 11, "Ca 3d": 7, "the rest": 3}, "shares_within_0.3_eV_of_the_conduction_band_bottom_percent": {"Co 3d": 71, "Ca 3d": 13, "H 1s": 2, "the rest": 14}, "shares_of_the_highest_filled_state_percent": {"Co 3d": 66, "H 1s": 24, "Ca 3d": 6, "the rest": 4}, "shares_of_the_lowest_empty_state_percent": {"Co 3d": 81, "Ca 3d": 6, "the rest": 13}}, "ground_state": {"method": "r²SCAN", "program": "our DFT code", "energy_above_hull_meV_per_atom": 5, "magnetic_order": "antiferromagnetic"}, "notes_on_the_results": {"notes": ["The remaining notes are on the crystal's structure and ground state.", "Without a U, the gap in r²SCAN of a compound with moments on an open d shell can be several times too narrow."]}, "run_times": {"this_property": ["Our DFT code, r²SCAN single point with density of states, 2 runs (10 atoms, 6×6×6 k-mesh, 14×14×14 k-mesh for the density of states, spin-polarised): 7 to 11 s each on 16 vCPUs (Intel Xeon).", "Of these, the runs added for the analysis of the shells (methods run: r²SCAN) used 1.9 vCPU-minutes.", "Of these, the runs added for the analysis of the band edges (methods run: r²SCAN) used 2.9 vCPU-minutes.", "A calculation may also rest on runs that weren't added for it."]}}